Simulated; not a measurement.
{"formula": "La7Sn3", "space_group": "C2/m", "property": "orbital make-up of the electronic states", "method": {"name": "r²SCAN, with Löwdin's projections of the states", "program": "our DFT code", "known_error": "In our tests on 61 crystals, our DFT code and VASP agreed within 0.05 eV on a centre and 1 point on a share nine times in ten, but another choice of orbitals often changes a share by 10 to 60% of itself, and typically moves a centre by 0.1 eV, or by 0.3 for an early metal's d and 0.7 for a metal's p."}, "notes": ["Our DFT code projects the states on free atoms' orbitals, made orthogonal by Löwdin's method, and our own script averages over energy, so counts and shares are approximate.", "A shell's centre is the mean energy of the middle 80% of its filled states, over all its element's atoms, and its marks are the means around their 10% and 90% points. Its count includes its share of the bonds, so a formally empty shell has one too.", "Energies are from the Fermi level, and states are counted down to −12 eV, or −17 for La 5d, Sn 5s and Sn 5p. A shell may have gaps between its marks, so its centre is a mean and needn't be a level. Weight in a distant band can pull a mark far out, and the centre too.", "Densities of states are of both spins, and are converged to about 5%, except beside narrow peaks and in dips. Those at the Fermi level are averaged over about 0.1 eV, so beside a steep edge they take in its tail.", "The rest of the states lies in shells that aren't named, such as most elements' outer s, or in no orbital, as between the atoms. Most metals' empty p shells aren't projected on, so their neighbours' counts and shares take in part of that weight.", "The d shell of La is wide enough to take in part of the neighbours' states, so its weight in the filled states and at the Fermi level can be too high.", "The f shell of La is empty in the free atom, so its count is mixed in from other states, and its weight in the filled states and at the Fermi level depends much on the projection.", "These states are calculated without spin–orbit coupling, which would split Sn 5p."], "values": {"filled_shells": {"La 5d": {"electrons_per_atom": 2.2, "centre_eV": -1.38, "lower_mark_eV": -4.2, "upper_mark_eV": -0.2}, "La 4f": {"electrons_per_atom": 0.1, "centre_eV": -0.99, "lower_mark_eV": -2.7, "upper_mark_eV": -0.1}, "Sn 5s": {"electrons_per_atom": 1.3, "centre_eV": -7.11, "lower_mark_eV": -7.4, "upper_mark_eV": -6.6}, "Sn 5p": {"electrons_per_atom": 2.8, "centre_eV": -1.86, "lower_mark_eV": -2.7, "upper_mark_eV": -0.9}}, "states_at_the_fermi_level_per_eV_per_atom": 1.05, "mean_states_per_eV_per_atom_in_ranges_from_the_fermi_level": {"−1.5 to 0 eV": 0.85, "−0.3 to 0 eV": 0.92, "0 to 0.3 eV": 1.13, "0 to 1.5 eV": 1.42}, "shares_at_the_fermi_level_percent": {"La 5d": 77, "La 4f": 9, "Sn 5p": 7, "the rest": 7}, "states_at_the_fermi_level_per_eV_per_atom_of_its_element": {"La 5d": 1.15, "La 4f": 0.13, "Sn 5s": 0.016, "Sn 5p": 0.25}}, "structure": {"cell": {"a": 18.793, "b": 5.035, "c": 7.132, "beta": 106.22}, "sites": [["La", "2a", 0, 0, 0], ["La", "4i", 0.201, 0, 0.6363], ["La", "4i", 0.3702, 0, 0.1616], ["La", "4i", 0.4161, 0, 0.7032], ["Sn", "2c", 0, 0, 0.5], ["Sn", "4i", 0.1855, 0, 0.1517]], "relaxed_in": "r²SCAN", "starting_structure": "a calculated one from the Alexandria database"}, "ground_state": {"method": "r²SCAN", "program": "our DFT code", "energy_above_hull_meV_per_atom": 35, "magnetic_order": "none"}, "notes_on_the_results": {"notes": ["Within 1.5 eV of the Fermi level the density of states, per eV and atom and averaged over about 0.1 eV, is highest (2.45) at the upper end of that range. Within 1.5 eV of the Fermi level it is lowest (0.54) at −0.85 eV."]}, "run_times": {"this_property": ["Our DFT code, r²SCAN single point with density of states (10 atoms, 320 k-points, 1,960-point k-mesh for the density of states): 1.7 min on 16 vCPUs (AMD EPYC)."]}}